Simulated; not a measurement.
{"formula": "CuInZrSe3", "space_group": "P2_1/m", "property": "elastic stiffness", "method": {"name": "r²SCAN, from the stresses under strains of about 1% with the atoms relaxed, at 0 K", "program": "dft", "known_error": "In our tests of r²SCAN on semiconductors and insulators without moments, the bulk modulus was typically 6% from the measured one (167 crystals), and the shear modulus 4%, mostly too high (57). The strained cells have tetrahedra with Blöchl's correction."}, "notes": ["The constants are the independent ones, in Voigt's notation, with x along a and y in the plane of a and b.", "The first three moduli are a polycrystal's, as Hill's means of Reuss's and Voigt's bounds, and they give the sound speeds and the Debye temperature. The hydrostatic bulk modulus is a single crystal's, in the limit of zero pressure. The minimum conductivity is Cahill's estimate of what vibrations alone would carry in the same solid fully disordered, at high temperature, and isn't the crystal's.", "An elastically stable crystal can still have unstable vibrations.", "The remaining notes are on the crystal's structure and ground state.", "r²SCAN puts Cu's and Ag's filled d levels too high, so such a compound's gap is typically 0.6 to 1.1 eV too narrow, and can close."], "structure": {"cell": {"a": 8.733, "b": 3.86, "c": 9.292, "beta": 110.12}, "sites": [["Cu", "2e", 0.0817, 0.25, 0.0988], ["In", "2e", 0.2167, 0.25, 0.7503], ["Zr", "2e", 0.6877, 0.25, 0.6658], ["Se", "2e", 0.1108, 0.25, 0.3681], ["Se", "2e", 0.5385, 0.25, 0.3473], ["Se", "2e", 0.7786, 0.25, 0.9663]], "relaxed_in": "r²SCAN", "starting_structure": "a calculated one from the Alexandria database"}, "values": {"bulk_modulus_GPa": 36.2, "shear_modulus_GPa": 20.9, "young_modulus_GPa": 52.7, "poisson_ratio": 0.26, "elastically_stable": true, "elastic_constants_GPa": {"C11": 45.7, "C12": 21.4, "C13": 28.0, "C22": 92.5, "C23": 19.9, "C33": 64.8, "C44": 22.4, "C55": 21.2, "C66": 24.2, "C15": 2.9, "C25": 2.7, "C35": 12.1, "C46": 3.8}, "density_g_per_cm3": 5.72, "hydrostatic_bulk_modulus_GPa": 34.5, "bulk_modulus_bounds_GPa": [34.5, 38.0], "shear_modulus_bounds_GPa": [19.4, 22.5], "universal_anisotropy_index": 0.89, "bulk_over_shear_modulus": 1.73, "young_moduli_along_x_y_z_GPa": [31.5, 81.5, 42.1], "linear_compressibilities_along_x_y_z_per_TPa": [14.1, 5.83, 8.99], "longitudinal_sound_speed_km_per_s": 3.35, "transverse_sound_speed_km_per_s": 1.91, "mean_sound_speed_km_per_s": 2.13, "debye_temperature_K": 218, "minimum_lattice_thermal_conductivity_W_per_m_K": 0.47}, "ground_state": {"method": "r²SCAN", "program": "dft", "energy_above_hull_meV_per_atom": 61, "magnetic_order": "none"}, "run_times": {"this_property": ["r²SCAN relaxation in a fixed cell for the elastic constants, 9 runs (12 atoms, 952 k-points): from 82 s (3 steps) to 2.9 min (6 steps) on 16 vCPUs (Intel Xeon), summing to 19 min.", "r²SCAN single point for the elastic constants (12 atoms, 952 k-points): 42 s on 16 vCPUs (Intel Xeon).", "Together these used 5.2 vCPU-hours."]}}